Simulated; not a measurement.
{"formula": "CoO", "space_group": "R-3m", "property": "relaxed structure and ground state", "method": {"name": "optB86b-vdW", "program": "VASP 6.6.1", "in_general": "The crystal is relaxed with density functional theory in VASP, a plane-wave PAW code, using optB86b-vdW, a nonlocal van der Waals functional, with spin. DFT starts from a learned potential's guess (PET-MAD or PET-OMat) where that lies near the starting structure, and from the starting structure too where the guess goes far. A few collinear magnetic orders are tried wherever a moment survives, and the relaxation keeps the starting symmetry unless such an order lowers it. All this is at 0 K, for perfectly ordered crystals, without zero-point energy, spin–orbit coupling or a Hubbard U. VASP gives the energies, forces and stresses, and our own optimiser moves the atoms and the cell, with the stress corrected for the finite cutoff.", "caveats": ["This functional's exchange is a GGA's, which makes a magnetic insulator's gap far too narrow, or closes it. In our test rev-vdW-DF2 gave NiCl₂ 1.0 eV, where HSE06 gave 4.2.", "The ground state's runs didn't search the filling of the open d or f shell, so a state of lower energy, perhaps with a gap, may have been missed."]}, "notes": ["This functional's exchange is a GGA's, which makes a magnetic insulator's gap far too narrow, or closes it. In our test rev-vdW-DF2 gave NiCl₂ 1.0 eV, where HSE06 gave 4.2."], "values": {"volume_Å3_per_atom": 8.99, "density_g_per_cm3": 6.92, "formation_energy_eV_per_atom": -0.758, "band_gap_eV": 0.0, "magnetic_order": "antiferromagnetic", "net_spin_moment_μB_per_formula_unit": 0.0, "largest_atomic_spin_moment_μB": 2.31}, "structure": {"cell": {"a": 2.789, "c": 8.003}, "sites": [["Co", "3a", 0, 0, 0], ["O", "3b", 0, 0, 0.5]], "relaxed_in": "optB86b-vdW", "starting_structure": "a measured one from the Crystallography Open Database", "before_relaxation": {"space_group": "Fm-3m", "cell": {"a": 4.263}, "sites": [["Co", "4a", 0, 0, 0], ["O", "4b", 0.5, 0.5, 0.5]]}}, "measured": ["The calculation began from the structure of COD 1533087 (Sasaki et al., Proceedings of the Japan Academy Series B, 1979, doi:10.2183/pjab.55.43)."], "notes_on_the_results": {"notes": ["Relaxed CoO: space group R-3m, 2 atoms in the primitive cell, 8.99 Å³ per atom, 6.92 g/cm³", "The crystal began in space group Fm-3m with 2 atoms in the primitive cell, and lost some of that symmetry.", "Neighbours: Co has 6 O at 2.09 Å and 6 Co at 2.79 Å [CoO₆ octahedron, angles 84 to 96°]. O has 6 Co at 2.09 Å.", "Formation energy: −0.758 eV per atom, from ferromagnetic hcp Co (space group P6_3/mmc) and O₂ molecules.", "Magnetism: antiferromagnetic, with no net moment. Spins are parallel out to 2.79 Å, and opposed in all of the Co–Co pairs at 3.12 Å and in all at 4.18 Å. The spins form alternating (001) layers, 2.7 Å apart. In the usual cubic axes of the undistorted crystal, they are (111) layers. The pairs that O bridges at over 140° are Co–O–Co at 4.18 Å (180°), all opposed. The moments within atomic spheres, whose radii are about 0.4 of each atom's shortest bond and so grow with it, are Co ±2.31 μB.", "This is the lowest state found from 15 collinear starts. On the structure to which parallel spins first relaxed, rougher runs with fewer k-points give the states these energies in meV per Co, by the share of Co–Co pairs that are opposed: this order (half at 2.98 Å and all at 4.21 Å), −149; 1/4 at 2.98 Å and half at 4.21 Å, −94; 1/3 at 2.98 Å and 1/3 at 4.21 Å, −18.3; parallel, 0. With each relaxed and with the full k-points, this state lies 228 meV per Co below parallel spins. The list leaves out further states, from +7.8 up.", "Parallel spins gain 21 meV per Co on leaving the crystal's symmetry, under which the electrons share a degenerate level's orbitals equally. That comes from filling some of those orbitals rather than others, together with the distortion, and mostly from the filling if the atoms hardly move. The comparison of the orders allows for it.", "Band gap (optB86b-vdW): none, so it is a metal. The density of states at the Fermi level, averaged over about 0.1 eV, is 0.88 per eV per atom."]}, "run_times": {"this_calculation": ["VASP, optB86b-vdW single point, 21 runs (light settings): from 9 s (2 atoms, 432 k-points, spin-polarised) to 49 s (8 atoms, 256 k-points, spin-polarised) on 16 vCPUs, summing to 9.0 min.", "The learned potential PET-OMat, finite-difference Hessian to precondition DFT's relaxation, 7 runs: from 6 s to 8 s (both of those: 4 atoms) on 4 vCPUs (AMD EPYC), summing to 53 s.", "VASP, optB86b-vdW relaxation, 7 runs (spin-polarised): from 51 s (2 atoms, 13×13×13 k-mesh, 3 steps) to 6.5 min (4 atoms, 3,200 k-points, 3 steps) on 16 vCPUs, summing to 21 min.", "VASP, optB86b-vdW single point with band energies (4 atoms, 3,200 k-points, bands at 319 k-points, spin-polarised): 2.5 min on 16 vCPUs (AMD EPYC).", "Together these used 8.8 vCPU-hours."]}}